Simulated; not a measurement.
{"formula": "CsCuO2", "space_group": "Cmcm", "property": "elastic stiffness", "method": {"name": "r²SCAN, from the stresses under strains of about 1% with the atoms relaxed, at 0 K", "program": "dft", "known_error": "In our tests of r²SCAN on semiconductors and insulators without moments, the bulk modulus was typically 6% from the measured one (167 crystals), and the shear modulus 4%, mostly too high (57)."}, "notes": ["The constants are the independent ones, in Voigt's notation, with x along a and y in the plane of a and b.", "The first three moduli are a polycrystal's, as Hill's means of Reuss's and Voigt's bounds, and they give the sound speeds and the Debye temperature. The hydrostatic bulk modulus is a single crystal's, in the limit of zero pressure. The minimum conductivity is Cahill's estimate of what vibrations alone would carry in the same solid fully disordered, at high temperature, and isn't the crystal's.", "An elastically stable crystal can still have unstable vibrations.", "The remaining notes are on the crystal's structure and ground state.", "In our tests on oxides and fluorides of Cu or Ag that is beyond divalent, the gap in r²SCAN was typically 45 to 65% narrower than HSE06's, which may itself be too wide."], "caution": "Some of these results are doubtful; see the notes after them.", "values": {"bulk_modulus_GPa": 35.0, "shear_modulus_GPa": 13.0, "young_modulus_GPa": 34.6, "poisson_ratio": 0.34, "elastically_stable": true, "elastic_constants_GPa": {"C11": 31.9, "C12": 28.1, "C13": 14.0, "C22": 53.4, "C23": 18.2, "C33": 158, "C44": 11.4, "C55": 6.3, "C66": 7.0}, "density_g_per_cm3": 4.33, "hydrostatic_bulk_modulus_GPa": 29.7, "bulk_modulus_bounds_GPa": [29.7, 40.4], "shear_modulus_bounds_GPa": [8.8, 17.1], "universal_anisotropy_index": 5.1, "bulk_over_shear_modulus": 2.71, "young_moduli_along_x_y_z_GPa": [17.0, 28.4, 151], "linear_compressibilities_along_x_y_z_per_TPa": [26.8, 3.43, 3.57], "longitudinal_sound_speed_km_per_s": 3.48, "transverse_sound_speed_km_per_s": 1.73, "mean_sound_speed_km_per_s": 1.94, "debye_temperature_K": 207, "minimum_lattice_thermal_conductivity_W_per_m_K": 0.49}, "structure": {"cell": {"a": 5.32, "b": 12.168, "c": 5.418}, "sites": [["Cs", "4c", 0, 0.1847, 0.25], ["Cu", "4c", 0, 0.4983, 0.25], ["O", "8f", 0, 0.4002, -0.0032]], "relaxed_in": "r²SCAN", "starting_structure": "a measured one from the Crystallography Open Database"}, "ground_state": {"method": "r²SCAN", "program": "dft", "energy_above_hull_meV_per_atom": 0, "magnetic_order": "none"}, "notes_on_the_results": {"notes": ["The crystal is so anisotropic that its polycrystal's moduli are only a rough guide."]}, "run_times": {"this_property": ["r²SCAN relaxation in a fixed cell for the elastic constants, 6 runs (8 atoms, 120 k-points): from 9 s (4 steps) to 12 s (3 steps) on 16 vCPUs (AMD EPYC), summing to 62 s.", "r²SCAN relaxation in a fixed cell for the elastic constants (8 atoms, 120 k-points, 1 step): 15 s on 4 vCPUs (AMD EPYC).", "Together these used 18 vCPU-minutes."]}}